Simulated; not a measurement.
{"formula": "ScOF", "space_group": "P2_1/c", "property": "surface energy and band edges", "of": {"face": "(0 0 1)", "termination": "O, with F at 0.76 Å beneath it as cut"}, "method": {"name": "r²SCAN on a slab, with HSE06 for the band edges that are marked so", "program": "dft", "known_error": "In our tests on ten faces, ionisation energies were on average 0.4 eV off in HSE06 and 0.8 in r²SCAN, and up to 1.1 and 1.7 too low (MgO), and seven faces' affinities 0.3 and 0.4 eV off on average, and up to 0.9 and 1.2; the surface energy is untested."}, "notes": ["The band edges are the crystal's own, and leave out the face's states in the gap.", "The cut parts a slightly buckled plane of atoms, and a face that ends in the whole plane can have very different values.", "The cut breaks 15.0 Sc–O (2.09 to 2.14 Å) and 7.5 Sc–F (2.27 Å) bonds per nm², for the two new faces together.", "The slab is bare and stoichiometric. A learned potential (PET-OMat) chose its cut and starting positions, from which r²SCAN relaxed it, with its middle held. A reconstruction may have been missed.", "The remaining notes are on the crystal's structure and ground state.", "The gap in r²SCAN is typically 20 to 30% too narrow, by our tests."], "caution": "The crystal's structure or ground state is in some doubt; see the notes after the results.", "values": {"surface_energy_J_per_m2": 1.42, "ionisation_energy_eV": 8.05, "electron_affinity_eV": 3.01, "ionisation_energy_hse06_eV": 8.83, "electron_affinity_hse06_eV": 2.42, "gap_at_face_eV": 4.62, "filled_surface_states_above_valence_top_eV": 0.43, "tensile_surface_stress_averaged_over_directions_N_per_m": 1.4, "outer_atoms_move_out_from_slab_middle_A": {"O": -0.11}}, "structure": {"cell": {"a": 5.167, "b": 5.146, "c": 5.236, "beta": 99.79}, "sites": [["Sc", "4e", 0.1918, 0.0275, 0.2876], ["O", "4e", 0.0441, 0.7462, 0.5123], ["F", "4e", 0.4424, 0.1724, 0.6598]], "relaxed_in": "r²SCAN", "starting_structure": "a calculated one from the Materials Project", "slab": {"atoms": 36, "thickness_A": 15.5, "surface_cell": {"a": 5.15, "b": 5.17, "gamma": 90.0}}}, "ground_state": {"method": "r²SCAN", "program": "dft", "energy_above_hull_meV_per_atom": 0, "magnetic_order": "none"}, "notes_on_the_results": {"notes": ["The remaining notes are on the crystal's structure and ground state.", "Learned potentials relaxed some other structures of this formula and put them higher, and DFT didn't calculate them, so one may still be lower."]}, "run_times": {"this_property": ["The learned potential PET-OMat, first guess at the structure, which DFT may not use (12 atoms): 9 s on 4 vCPUs (AMD EPYC).", "The learned potential PET-OMat, screening and relaxations of candidate slabs, 3 runs (at most 128 atoms): from 45 s (1 face) to 4.0 min (15 faces) on 16 vCPUs, summing to 6.1 min.", "r²SCAN relaxation in a fixed cell (24 atoms, 16 k-points, cell with vacuum, 4 steps): 22 s on 4 vCPUs (Intel Xeon 6975P-C).", "r²SCAN relaxation in a fixed cell, 5 runs (cell with vacuum): from 12 s (24 atoms, 16 k-points, 5 steps) to 24 s (72 atoms, 9 k-points, 4 steps) on 16 vCPUs (AMD EPYC), summing to 93 s.", "r²SCAN single point, 9 runs: from 5 s (12 atoms, 80 k-points) to 33 s (36 atoms, 16 k-points, cell with vacuum) on 4 vCPUs, summing to 2.2 min.", "r²SCAN single point, 3 runs (cell with vacuum): from 12 s (36 atoms, 16 k-points) to 23 s (72 atoms, 9 k-points) on 16 vCPUs (AMD EPYC), summing to 48 s.", "r²SCAN single point with band energies, 3 runs (cell with vacuum): from 19 s (36 atoms, 16 k-points, bands at 28 k-points) to 42 s (72 atoms, 9 k-points, bands at 20 k-points) on 16 vCPUs (AMD EPYC), summing to 82 s.", "r²SCAN single point with band energies, 2 runs (12 atoms, bands at 1 k-point): 7 s (36 k-points) and 8 s (54 k-points) on 4 vCPUs (AMD EPYC).", "HSE06 single point with band energies (12 atoms, 36 k-points, bands at 5 k-points): 10 s on 16 vCPUs (AMD EPYC).", "HSE06 single point, 3 runs (cell with vacuum): from 96 s (24 atoms, 9 k-points) to 6.7 min (48 atoms, 4 k-points) on 16 vCPUs (AMD EPYC), summing to 11 min.", "Together these used 5.8 vCPU-hours.", "These runs were for 3 cuts of its faces together."]}}